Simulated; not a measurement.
{"formula": "ScAuSn", "space_group": "P6_3mc", "property": "Mössbauer parameters", "of": {"nucleus": "119Sn"}, "method": {"name": "r²SCAN", "program": "dft", "known_error": "In our tests its isomer shifts missed 27 measured ones by 0.12 mm/s on average, and its splittings were typically a quarter off, and too large for tin(II)."}, "notes": ["The parameters are for atoms at rest. Velocities are for the γ ray of 23.87 keV. The splitting has the sign of eQVzz, for the excited level's tabulated quadrupole moment Q of −132 mb (Stone, IAEA, INDC(NDS)-0833, 2021).", "The isomer shift is against CaSnO₃ or SnO₂, from the density at the nucleus by a straight line that is fitted to the measured shifts of 27 sites. How well it ranks similar crystals hasn't been tested.", "Spin–orbit coupling is left out, which can move the gradients at and beside Au and Sn. In our tests it moved some heavy elements' by next to nothing, and Bi's in Bi₂Se₃ by over half."], "structure": {"cell": {"a": 4.543, "c": 7.205}, "sites": [["Sc", "2a", 0, 0, 0], ["Au", "2b", "1/3", "2/3", 0.157], ["Sn", "2b", "1/3", "2/3", 0.7695]], "relaxed_in": "r²SCAN", "starting_structure": "a calculated one from the Open Quantum Materials Database"}, "values": {"sites": {"Sn": {"isomer_shift_mm_per_s": 1.6, "quadrupole_splitting_mm_per_s": -0.69, "Vzz_1e21_V_per_m2": 8.36, "asymmetry": 0, "Vzz_axis": "along c (towards a neighbouring Au)"}}}, "ground_state": {"method": "r²SCAN", "program": "dft", "energy_above_hull_meV_per_atom": 95, "magnetic_order": "none"}, "notes_on_the_results": {"notes": ["By Löwdin's projections, Sn's valence shell holds 1.48 s and 3.42 p electrons, of which the p orbital along the axis of Vzz holds 1.06 electrons, and the two across it 1.18 each on average. These counts move charge from anions to cations, so they compare only between sites with like neighbours, and to about 0.03 electron. In our tests an imbalance of under 0.2 electron followed the gradient poorly. In a few test crystals an s electron was worth about +3.6 mm/s of shift, and a p electron −0.4.", "The remaining notes are on the crystal's structure and ground state.", "The crystal lies 95 meV per atom above another structure of this formula, a measured one (COD 1510293) in space group F-43m."]}, "run_times": {"this_property": ["r²SCAN single point with electric field gradients (6 atoms, 3,888 k-points): 7 s on 16 vCPUs (AMD EPYC).", "r²SCAN single point with electric field gradients (6 atoms, 1,764 k-points): 39 s on 4 vCPUs (Intel Xeon).", "r²SCAN single point (6 atoms, 847 k-points): 20 s on 4 vCPUs (Intel Xeon).", "Together these used 5.8 vCPU-minutes."]}}